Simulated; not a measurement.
{"material": "amorphous Sb₃₀Ge₁₇Te₃₄Se₁₉", "nominal_atomic_percent": {"Ge": 17.0, "Sb": 30.0, "Se": 19.0, "Te": 34.0}, "how_its_cells_were_made": "A learned potential (a NEP) cooled 6 melts of about 100 atoms (starting temperature 1200 K) at 0.7 to 2.1 K/ps, under 0.3 GPa, and another, PET-MAD, annealed them. VASP, in r²SCAN+rVV10 without spin, then relaxed each glass's atoms and volume at 0 K. The melts were cooled under a load, which was chosen to bring six trial glasses near their measured densities. So fast a quench leaves more disorder than a real glass has, and the composition may really crystallise or unmix.", "cell": "Number 6 of 6. One cell's values scatter about the glass's.", "atoms_in_the_cell": {"Ge": 17, "Sb": 30, "Se": 19, "Te": 34}, "structure": {"method": "A learned potential's quench, last relaxed in r²SCAN+rVV10 by our DFT code.", "cubic_cell_side_angstrom": 14.787, "positions_angstrom": {"Ge": [[5.42, 13.18, 4.27], [8.65, 4.06, 8.85], [4.55, 5.35, 0.75], [12.6, 3.37, 1.53], [5.54, 12.04, 14.36], [10.15, 6.69, 4.02], [11.59, 3.16, 5.36], [11.86, 12.92, 13.48], [2.45, 0.61, 6.47], [11.92, 6.57, 9.63], [0.7, 6.6, 8.57], [4.72, 5.31, 4.68], [7.98, 11.69, 12.84], [12.32, 8.88, 7.13], [13.74, 0.8, 11.79], [1.41, 12.07, 0.41], [13.08, 0.91, 7.84]], "Sb": [[1.74, 4.08, 14.09], [14.06, 2.52, 9.76], [9.75, 2.95, 2.11], [9.87, 10.59, 3.75], [1.32, 8.78, 13.37], [4.49, 6.09, 8.6], [10.28, 5.48, 12.63], [1.25, 4.63, 3.43], [8.55, 13.28, 8.07], [5.66, 8.88, 12.01], [13.65, 13.03, 8.13], [2.09, 14.25, 11.11], [12.6, 7.12, 1.36], [3.98, 9.44, 3.1], [9.9, 10.04, 9.85], [4.53, 2.14, 9.57], [7.36, 10.66, 8.58], [14.63, 0.34, 3.75], [1.59, 9.2, 8.48], [2.92, 7.38, 4.9], [6.58, 8.66, 2.13], [6.21, 4.12, 12.32], [6.97, 1.32, 5.65], [13.02, 11.53, 1.96], [1.51, 11.87, 4.97], [13.57, 8.02, 12.05], [9.35, 1.28, 12.4], [8.32, 0.35, 1.95], [9.53, 10.59, 0.82], [2.13, 6.38, 1.18]], "Se": [[4.42, 11.0, 5.16], [13.72, 13.38, 10.88], [3.43, 3.36, 4.15], [4.66, 9.68, 14.28], [4.12, 3.13, 14.79], [4.16, 8.25, 7.02], [5.88, 6.31, 13.78], [1.06, 11.33, 12.96], [10.13, 7.85, 8.22], [8.94, 3.62, 13.8], [11.64, 1.56, 3.39], [1.6, 1.36, 9.35], [12.85, 5.21, 3.22], [10.52, 13.06, 0.86], [2.37, 14.55, 4.06], [0.99, 0.8, 13.07], [14.34, 13.53, 0.8], [3.91, 4.24, 10.98], [4.54, 0.37, 11.44]], "Te": [[10.84, 11.82, 7.45], [12.01, 1.08, 13.75], [12.98, 5.23, 13.89], [12.12, 8.94, 4.02], [2.89, 8.02, 11.19], [9.86, 13.05, 11.4], [0.02, 5.7, 10.94], [8.17, 13.52, 5.15], [12.24, 10.02, 14.38], [13.72, 9.74, 9.69], [10.6, 1.44, 7.29], [0.43, 9.28, 5.84], [13.44, 12.86, 5.0], [9.8, 6.9, 1.3], [3.52, 13.43, 0.84], [1.86, 12.91, 7.66], [2.22, 4.78, 7.5], [13.2, 6.21, 7.23], [5.95, 1.5, 3.0], [8.01, 8.58, 4.61], [6.4, 5.48, 2.59], [7.22, 0.43, 14.13], [8.73, 9.07, 12.42], [14.47, 2.2, 5.96], [6.27, 4.79, 6.77], [7.61, 5.93, 10.6], [8.93, 4.0, 4.61], [0.76, 10.18, 2.13], [7.41, 1.87, 9.93], [11.04, 3.91, 10.33], [6.86, 11.67, 1.98], [5.94, 11.59, 10.86], [0.62, 2.57, 1.49], [4.99, 14.4, 6.88]]}}, "density": {"method": "The volume that VASP's r²SCAN+rVV10 gave after the learned potential's quench.", "known_error": "It was about 4% under the measured density in 32 chalcogenide glasses and films.", "g_per_cm3": 5.51}, "thermal_conductivity": {"method": "Calculated by the harmonic theory of Allen and Feldman, in r²SCAN+rVV10 without spin, by our plane-wave PAW DFT code. That relaxed the cell's atoms again at its volume, to 0.003 eV/Å, and found its force constants by perturbation theory, at 300 eV and Γ. They were interpolated to 4×4×4 wavevectors, with the long-ranged forces of the Born charges. A mode's diffusivity sums its couplings to the others by the heat flux, and we gave that sum's delta function a Gaussian's standard deviation of 0.31 meV, which is four spacings of the lower half of the modes. The modes have Bose–Einstein statistics, and the structure is frozen at every temperature. Anharmonicity, the long free paths of sound waves, any electrons' heat and a film's interfaces are left out.", "known_error": "It usually reads low, and it failed its check on changes. For about 35 chalcogenide glasses and films at room temperature, it gave a median of about 0.75 of the measured value, and 0.6 to 1.15 for eight in ten. Most bulk selenides read about 0.7, as did Ge₂Sb₂Te₅, the best-measured film, while one laboratory's films and two Te-rich glasses mostly read high. It followed the changes among bulk Ge–Ga–Se glasses, but among like tellurides it did worse than assuming none. Other temperatures are unchecked, and many such glasses soften or crystallise below 600 K.", "cautions": ["Some of these results are doubtful; see the notes after them."], "at_300_k_w_per_m_k": 0.176, "along_x_y_and_z_at_300_k_w_per_m_k": [0.189, 0.166, 0.173], "by_temperature_w_per_m_k": {"100 K": 0.163, "150 K": 0.171, "200 K": 0.174, "250 K": 0.175, "300 K": 0.176, "400 K": 0.177, "500 K": 0.178, "600 K": 0.178}, "notes_on_the_results": {"cautions": ["In this cell, some interpolated modes away from Γ are imaginary, and are left out."]}}, "dielectric_response": {"method": "Perturbation theory in r²SCAN+rVV10 by our DFT code, on one shifted k-point, with the ions' part from the harmonic modes at Γ. One soft mode can dominate that part in a cell.", "known_error": "These weren't checked against measurements, and defect levels in a quenched cell's gap can inflate them. In 99 chalcogenide cells the electronic constant was a median 6% above that of a method in VASP, and the static one 9%. In this cell, the program warned that the k-points may be too few for this response.", "electronic_dielectric_constant": 17.0, "static_dielectric_constant": 49.2, "mean_born_charges_e": {"Ge": 2.52, "Sb": 2.84, "Se": -2.47, "Te": -2.38}}, "notes_on_the_results": {"remarks": ["1 of the 6 melts showed Bragg peaks at first, and ended amorphous only when cooled again, faster."]}, "run_times": ["r²SCAN+rVV10 relaxation, perturbation theory with a field and Allen–Feldman sums in our DFT code (100 atoms): 2,681 s on 16 vCPUs (AMD EPYC)."]}